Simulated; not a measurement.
{"formula": "K2BaBe2F8", "space_group": "R-3m", "property": "spin–orbit splittings at the band edges", "method": {"name": "r²SCAN with spin–orbit coupling", "program": "dft", "known_error": "In our tests on 11 semiconductors with no atom heavier than tellurium, r²SCAN's split-off energies were typically 5% under the measured ones (in Carrier and Wei, arXiv:cond-mat/0403409), while its gaps are usually too narrow, and its spin splittings have had only one test against measurement (Sakano et al., arXiv:1205.3005)."}, "notes": ["The bands, and so the gap, were made self-consistent with spin–orbit coupling, with no atom moved.", "The crystal has an inversion, which with time reversal keeps every level twofold, so no band's spins are split.", "Coordinates of k are in the reciprocal axes of the conventional cell.", "The remaining notes are on the crystal's structure and ground state.", "The gap of a halide in r²SCAN is typically 25 to 35% too narrow, by our tests."], "values": {"r²SCAN_gap_without_the_coupling_eV": 8.41, "r²SCAN_gap_with_the_coupling_eV": 8.41, "valence_top_at": "near k = (0.33, 0.33, 0)", "conduction_bottom_at": "Γ", "valence_spin_splitting_meV": 0, "valence_spin_splitting_coefficient_α_eV_Å": 0, "conduction_spin_splitting_meV": 0, "conduction_spin_splitting_coefficient_α_eV_Å": 0}, "structure": {"cell": {"a": 5.444, "c": 20.93}, "sites": [["K", "6c", 0, 0, 0.2033], ["Ba", "3a", 0, 0, 0], ["Be", "6c", 0, 0, 0.4079], ["F", "6c", 0, 0, 0.3332], ["F", "18h", 0.1551, 0.8449, 0.568]], "relaxed_in": "r²SCAN", "starting_structure": "a calculated one, made by putting other elements into a structure from the Materials Project or the Crystallography Open Database and relaxing it with the learned potential PET-OMat"}, "ground_state": {"method": "r²SCAN", "program": "dft", "energy_above_hull_meV_per_atom": 0, "magnetic_order": "none"}, "notes_on_the_results": {"notes": ["Without the coupling, neither edge is a threefold level that lies clear of the other bands, so no split-off energy is given."]}, "run_times": {"this_property": ["r²SCAN+SOC single point with band energies (13 atoms, 108 k-points, with a search for the band edges over many further k-points): 9 s on 16 vCPUs (AMD EPYC)."]}}